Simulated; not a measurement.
{"formula": "BaSb2As", "space_group": "C2/m", "property": "relaxed structure and formation energy", "method": {"name": "r²SCAN+rVV10", "program": "dft"}, "notes": ["A learned potential took the relaxation's first steps, and DFT finished it. No distortion of lower symmetry was looked for, except any that an order of spins or orbitals brings, so the crystal may be unstable against one.", "The values with spin–orbit coupling rest on a further run, with no atom moved. All the others leave it out.", "The hull is built from a list of measured and predicted phases of these elements, in the same method. Most of those were relaxed by a learned potential and then loosely by DFT, which in a few left the potential's cell as it was.", "The states at the Fermi level are averaged over about 0.1 eV.", "The formation energy is relative to bcc Ba, rhombohedral Sb and grey As.", "Our list of phases has no other structure of this formula, so none was compared."], "values": {"formation_energy_eV_per_atom": -0.681, "energy_above_hull_meV_per_atom": 47, "cohesive_energy_eV_per_atom": 3.4, "band_gap_eV": 0.0, "states_at_fermi_level_per_eV_per_atom": 0.14, "unenhanced_sommerfeld_coefficient_mJ_per_K2_per_mol_of_atoms": 0.33, "density_g_per_cm3": 5.8, "volume_Å3_per_atom": 32.63, "magnetic_order": "none", "formation_energy_with_spin_orbit_eV_per_atom": -0.684, "band_gap_with_spin_orbit_eV": 0.0, "states_at_fermi_level_with_spin_orbit_per_eV_per_atom": 0.14, "dimensions_of_bonding": 3, "is_polar": false, "nearest_neighbours_Å": {"As–As": 2.49, "Sb–As": 2.67, "Ba–Sb": 3.47}, "neighbours": {"Ba": "8 Sb at 3.47 to 3.77 Å and 1 As at 3.52 Å [1 more As at 4.01 Å]", "Sb": "1 As at 2.67 Å, 1 Sb at 2.86 Å (As–Sb–Sb 102°) and 4 Ba at 3.47 to 3.77 Å [1 more Sb at 3.71 Å]", "As": "1 As at 2.49 Å, 2 Sb at 2.67 Å and 1 Ba at 3.52 Å"}, "lowest_mixture_of_other_formulas": [{"formula": "BaSb3", "space_group": "C2/m", "share_of_atoms": 0.667, "formation_energy_eV_per_atom": -0.695, "structure_is_from": "the Materials Project"}, {"formula": "BaAs3", "space_group": "C2/m", "share_of_atoms": 0.333, "formation_energy_eV_per_atom": -0.795, "structure_is_from": "the Materials Project"}], "energy_above_that_mixture_meV_per_atom": 47}, "structure": {"cell": {"a": 10.749, "b": 8.363, "c": 6.325, "beta": 113.32}, "sites": [["Ba", "4i", 0.1731, 0, 0.3394], ["Sb", "8j", 0.127, 0.23, 0.8014], ["As", "4i", 0.4934, 0, 0.7988]], "relaxed_in": "r²SCAN+rVV10", "before_relaxation": {"source": "a calculated one from the Open Quantum Materials Database", "space_group": "C2/m", "cell": {"a": 10.908, "b": 8.423, "c": 6.391, "beta": 113.73}, "sites": [["Ba", "4i", 0.174, 0, 0.3371], ["Sb", "8j", 0.1262, 0.229, 0.7993], ["As", "4i", 0.492, 0, 0.7968]]}}, "notes_on_the_results": {"notes": ["No moments survive from a start with parallel spins.", "Its electrons could fill whole bands, but these overlap the next by at least 0.72 eV."], "on_the_method": {"known_error": "On compounds with a large volume per atom in our tests, it missed measured formation enthalpies by 0.06 eV per atom and volumes by 1.7% on average. Its competing phases and elements may have used any of our builds. Put on one zero, their energies agreed within 0.13 meV per atom in nine of ten, but about one magnetic run in fifty ended in another state."}}, "run_times": {"relaxation_and_ground_state": ["The learned potential PET-MAD, first guess at the structure, which DFT may not use (8 atoms): 11 s on 4 vCPUs (AMD EPYC).", "r²SCAN+rVV10 single point, 2 runs (8 atoms): 12 s (147 k-points, light settings) and 15 s (36 k-points, spin-polarised) on 4 vCPUs (AMD EPYC).", "r²SCAN+rVV10 single point, 2 runs (8 atoms): 9 s (147 k-points, spin-polarised, light settings) and 12 s (360 k-points) on 16 vCPUs (AMD EPYC).", "r²SCAN+rVV10 relaxation (8 atoms, 150 k-points, 7 steps): 16 s on 16 vCPUs (AMD EPYC).", "r²SCAN+rVV10 single point with band energies (8 atoms, 175 k-points, bands at 242 k-points): 13 s on 16 vCPUs (AMD EPYC).", "r²SCAN+rVV10 single point with density of states (8 atoms, 75 k-points, 600-point k-mesh for the density of states): 16 s on 16 vCPUs (AMD EPYC).", "r²SCAN+rVV10+SOC single point with density of states (8 atoms, 75 k-points, 600-point k-mesh for the density of states): 36 s on 16 vCPUs (AMD EPYC).", "Together these used 30 vCPU-minutes."]}}